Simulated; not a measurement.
{"formula": "PdRhF6", "space_group": "R-3", "property": "a calculation that gave no result", "of": {"calculation": "magnetocrystalline anisotropy", "settings": {"functional": "r2SCAN", "self-consistent": false}}, "method": {"name": "magnetocrystalline anisotropy, for the crystal as relaxed in r²SCAN", "program": "dft"}, "notes": ["The remaining notes are on the crystal's structure and ground state.", "r²SCAN can choose the wrong magnetic order, or give one to a crystal that really has none."], "caution": "The crystal's structure or ground state is in some doubt; see the notes after the results.", "structure": {"cell": {"a": 4.931, "c": 13.945}, "sites": [["Pd", "3a", 0, 0, 0], ["Rh", "3b", 0, 0, 0.5], ["F", "18f", 0.0118, 0.341, 0.2477]], "relaxed_in": "r²SCAN", "starting_structure": "a calculated one from the Open Quantum Materials Database"}, "ground_state": {"method": "r²SCAN", "program": "dft", "energy_above_hull_meV_per_atom": 14, "magnetic_order": "antiferromagnetic"}, "notes_on_the_results": {"notes": ["The anisotropy is not settled, since second variation couldn't be solved, and self-consistent runs alone aren't made for an order of so low a symmetry. The finest k-mesh has 80 points, with a smearing of 0.05 eV.", "The remaining notes are on the crystal's structure and ground state.", "In its magnetic order, a distortion strains the crystal by up to 2.8% and shifts atoms by up to 0.05 Å, which is averaged out in the structure that is given.", "Without a U, the gap in r²SCAN of a compound with moments on an open d shell can be several times too narrow."]}, "run_times": {"this_calculation": ["r²SCAN single point with force-theorem magnetic anisotropy, stopped by an error (16 atoms, 80 k-points, spin-polarised): 65 s on 16 vCPUs (AMD EPYC).", "r²SCAN single point (16 atoms, 80 k-points, spin-polarised): 30 s on 16 vCPUs (AMD EPYC).", "pymatgen, Ewald sums of magnetic dipoles: 1 s on 4 vCPUs (Intel Xeon).", "Together these used 25 vCPU-minutes."]}}